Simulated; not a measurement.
{"formula": "Ag2PbPuCl8", "space_group": "P-1", "property": "magnetic ground state among collinear orders", "method": {"name": "r²SCAN+U (U = 1 eV on Pu)", "program": "dft", "known_error": "Our tests don't give its error for the magnetic order of a compound of Np or Pu, and it can choose the wrong order, or give one to a crystal that really has none."}, "notes": ["The moments are spins alone, and a site's is that within a sphere whose radius is about 0.4 of its atom's shortest bond.", "A label such as Cl3 counts that element's sites, in the structure's order.", "The values with spin–orbit coupling rest on a further run, with no atom moved and the spins started along c. All the others leave it out. A small change in an actinide's spin doesn't show that the coupling matters little.", "The moments on plutonium are the spins alone, without the orbital moment, which opposes the spin and is usually as large or larger. The real moments on plutonium, and their order, may be quite different, or they may vanish. With five 5f electrons plutonium's real moment is about 1 μB at most, and with six it is zero, so a larger spin here doesn't mean a larger real moment."], "caution": "Some of these results are doubtful; see the notes after them.", "values": {"magnetic_order": "antiferromagnetic", "kind_of_order_is_decided_in_this_method": false, "net_moment_μB_per_formula_unit": 0.0, "site_moments_μB": {"Pu": [4.03, -4.03], "Cl3": [0.04, -0.04]}, "with_spin_orbit": {"sizes_of_spin_moments_μB": {"Pu": 3.81}}, "without_it_on_the_same_k_points": {"sizes_of_spin_moments_μB": {"Pu": 4.03}}, "list_of_orders": [{"order": "the ground state's order (spins opposed in all of the Pu–Pu pairs at 6.25 Å, none at 6.46 Å and none at 8.47 Å)", "energy_meV_per_magnetic_atom": -0.9}, {"order": "spins opposed in all of the Pu–Pu pairs at 6.25 Å, none at 6.46 Å and all at 8.47 Å", "energy_meV_per_magnetic_atom": -0.8}, {"order": "spins opposed in none of the Pu–Pu pairs at 6.25 Å, all at 6.46 Å and none at 8.47 Å", "energy_meV_per_magnetic_atom": -0.8}, {"order": "spins opposed in none of the Pu–Pu pairs at 6.25 Å, all at 6.46 Å and all at 8.47 Å", "energy_meV_per_magnetic_atom": -0.8}, {"order": "parallel spins", "energy_meV_per_magnetic_atom": 0}]}, "structure": {"cell": {"a": 6.246, "b": 6.456, "c": 8.475, "alpha": 91.28, "beta": 92.05, "gamma": 91.75}, "sites": [["Ag", "2i", 0.4717, 0.4809, 0.7619], ["Pb", "1a", 0, 0, 0], ["Pu", "1b", 0, 0, 0.5], ["Cl", "2i", 0.2188, 0.8259, 0.2757], ["Cl", "2i", 0.235, 0.8434, 0.7305], ["Cl", "2i", 0.2674, 0.3226, 0.5092], ["Cl", "2i", 0.2764, 0.3489, 0.018]], "relaxed_in": "r²SCAN+U (U = 1 eV on Pu)", "starting_structure": "a calculated one from the Alexandria database"}, "ground_state": {"method": "r²SCAN+U", "program": "dft", "energy_above_hull_meV_per_atom": 34}, "notes_on_the_results": {"notes": ["By their coarse meshes of k-points, the list's energies can be several meV off.", "The magnetic order is undecided, since the lowest states are too close to rank with confidence. One of them has a net moment of 4.0 μB per formula unit, and the values are for another. Spins are opposed in all of the Pu–Pu pairs at 6.25 Å and in none at 6.46 Å. The spins form alternating (100) layers, 6.2 Å apart. With its spins parallel, the net moment is 4.00 μB per formula unit, which counts the spin outside the spheres too.", "This is the lowest state found from eight collinear starts. The list's distances and energies, per Pu, are from rougher runs with fewer k-points, on the structure relaxed from parallel spins. With the full k-points, and relaxed only where that promised a gain, this state lies 0.7 meV per Pu below parallel spins. Relaxing this order promised next to no gain, so its structure is the one to which the parallel start relaxed. In the rougher runs, an opposed order at −0.8 meV per Pu has a gap in r²SCAN+U that is 0.06 eV wider than parallel spins'. The list leaves out further states, from +0.2 up.", "The electrons with a U may settle in several states, and this is the lowest that a search found in this cell."]}}